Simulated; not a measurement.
{"formula": "C14H22N2Sn", "space_group": "Cmcm", "property": "spin–orbit splittings at the band edges", "method": {"name": "r²SCAN with spin–orbit coupling", "program": "dft", "known_error": "In our tests on 11 semiconductors with no atom heavier than tellurium, r²SCAN's split-off energies were typically 5% under the measured ones (in Carrier and Wei, arXiv:cond-mat/0403409), while its gaps are usually too narrow, and its spin splittings have had only one test against measurement (Sakano et al., arXiv:1205.3005)."}, "notes": ["The bands, and so the gap, were made self-consistent with spin–orbit coupling, with no atom moved.", "The crystal has an inversion, which with time reversal keeps every level twofold, so no band's spins are split.", "Coordinates of k are in the reciprocal axes of the conventional cell."], "caution": "The crystal's structure or ground state is in some doubt; see the notes after the results.", "values": {"r²SCAN_gap_without_the_coupling_eV": 2.02, "r²SCAN_gap_with_the_coupling_eV": 2.02, "valence_top_at": "Γ", "conduction_bottom_at": "zone-boundary point k = (0.5, 0.5, 0)", "valence_spin_splitting_meV": 0, "valence_spin_splitting_coefficient_α_eV_Å": 0, "conduction_spin_splitting_meV": 0, "conduction_spin_splitting_coefficient_α_eV_Å": 0}, "structure": {"cell": {"a": 6.793, "b": 10.517, "c": 19.386}, "sites": [["N", "8f", 0, 0.1608, 0.1815], ["H", "8f", 0, 0.0782, 0.6228], ["H", "8f", 0, 0.2793, 0.6865], ["H", "8f", 0, 0.3406, 0.0368], ["H", "16h", 0.1306, 0.3672, 0.1143], ["H", "16h", 0.1809, 0.1443, 0.0164], ["H", "16h", 0.2051, 0.0243, 0.0791], ["H", "16h", 0.1837, 0.3266, 0.5928], ["Sn", "4c", 0, 0.3154, 0.25], ["C", "8f", 0, 0.0432, 0.2126], ["C", "8f", 0, 0.0748, 0.6785], ["C", "8f", 0, 0.1792, 0.106], ["C", "8f", 0, 0.1898, 0.7142], ["C", "8f", 0, 0.3223, 0.0922], ["C", "16h", 0.1864, 0.1259, 0.0718]], "relaxed_in": "r²SCAN+rVV10", "starting_structure": "a measured one from the Crystallography Open Database"}, "ground_state": {"method": "r²SCAN+rVV10", "program": "dft", "energy_above_hull_meV_per_atom": 113, "magnetic_order": "none"}, "notes_on_the_results": {"notes": ["Without the coupling, neither edge is a threefold level that lies clear of the other bands, so no split-off energy is given.", "The remaining notes are on the crystal's structure and ground state.", "In our tests on crystals of molecules, so narrow a gap in r²SCAN+rVV10 was typically 25 to 40% narrower than HSE06's, which may itself be too narrow."]}, "run_times": {"this_property": ["r²SCAN single point, 2 runs (78 atoms): 10 s (60 k-points) and 11 s (16 k-points) on 16 vCPUs.", "r²SCAN single point with band energies, 3 runs (78 atoms, 16 k-points): from 11 s (bands at 34 k-points) to 24 s (bands at 26 k-points) on 16 vCPUs, summing to 47 s.", "r²SCAN+SOC single point with band energies (78 atoms, 16 k-points, with a search for the band edges over many further k-points): 30 s on 16 vCPUs (Intel Xeon).", "Together these used 26 vCPU-minutes."]}}